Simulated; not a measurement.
{"formula": "Ni7(TeO3)6Cl2", "space_group": "R-3", "property": "dielectric response", "method": {"name": "r²SCAN+U (U = 2.4 eV on Ni) finite displacements for the vibrations and the Born charges, by forces and Berry phases, and HSE06 perturbation theory for the electronic permittivity, at 0 K, in its magnetic order", "program": "dft", "known_error": "In our tests of this method on magnetic insulators in which HSE06 gave a value, most of them with a U, the electronic permittivity was typically 5% from the measured one (12 crystals, whose mean errors reached 10%), and the static one typically 7% (15, many measured at room temperature, whose mean errors reached 21%)."}, "notes": ["Perturbation theory here doesn't take r²SCAN with spin, so the electronic permittivity is HSE06's, on the same structure.", "The indices and the reflectance, at normal incidence, hold well below the gap and above the vibrations, and the polarisability is by Clausius and Mossotti's relation. A single permittivity is a mean over directions, and the single index and the reflectance follow from the mean electronic permittivity. The principal indices are listed lowest first, and the birefringence is their spread.", "Tensors have x along a and y in the plane of a and b, and a Born tensor is that of the atom at its site's listed position, with a row for each direction of the field. An element's sites are numbered in the structure's order.", "The listed frequencies are harmonic, at Γ and transverse, with each degenerate set given once. Stability away from Γ wasn't calculated.", "The values leave out spin–orbit coupling.", "The remaining notes are on the crystal's structure and ground state.", "In our tests on oxides of divalent Mn or Ni, the gap in r²SCAN with a U was mostly too narrow, by up to 1.8 eV.", "r²SCAN+U can choose the wrong magnetic order, or give one to a crystal that really has none."], "structure": {"cell": {"a": 11.199, "c": 13.491}, "sites": [["Ni", "3a", 0, 0, 0], ["Ni", "18f", 0.0572, 0.1919, 0.8238], ["Te", "18f", 0.0256, 0.5651, 0.269], ["Cl", "6c", 0, 0, 0.2932], ["O", "18f", 0.0094, 0.5693, 0.408], ["O", "18f", 0.0198, 0.6139, 0.9139], ["O", "18f", 0.0488, 0.164, 0.0955]], "relaxed_in": "r²SCAN+U (U = 2.4 eV on Ni)", "starting_structure": "a measured one from the Crystallography Open Database"}, "values": {"static_permittivity": 7.76, "electronic_permittivity": 3.85, "ionic_permittivity": 3.91, "refractive_index": 1.96, "principal_refractive_indices": [1.946, 1.946, 1.998], "birefringence": 0.052, "reflectance_below_the_gap": 0.106, "electronic_polarisability_Å3_per_formula_unit": 56.8, "static_permittivity_tensor": [[7.05, 0, 0], [0, 7.05, 0], [0, 0, 9.18]], "electronic_permittivity_tensor": [[3.79, 0, 0], [0, 3.79, 0], [0, 0, 3.99]], "born_charges_e": [{"site": "Ni1", "mean": 2.13, "tensor": [[2.32, 0.03, 0], [-0.03, 2.32, 0], [0, 0, 1.75]]}, {"site": "Ni2", "mean": 2.18, "tensor": [[2.01, -0.01, -0.08], [-0.19, 2.2, -0.33], [-0.12, -0.18, 2.31]]}, {"site": "Te", "mean": 3.27, "tensor": [[2.61, 0.09, 0.57], [0.22, 3.62, 0.02], [0.72, -0.24, 3.58]]}, {"site": "Cl", "mean": -1.34, "tensor": [[-1.38, 0.03, 0], [-0.03, -1.38, 0], [0, 0, -1.26]]}, {"site": "O1", "mean": -1.79, "tensor": [[-1.41, -0.03, -0.5], [-0.01, -0.97, 0.25], [0.13, 0.25, -3.0]]}, {"site": "O2", "mean": -1.69, "tensor": [[-2.54, -0.11, 0.57], [0.33, -1.15, -0.29], [1.06, -0.21, -1.39]]}, {"site": "O3", "mean": -1.87, "tensor": [[-1.6, 0.44, -0.14], [0.06, -2.63, 0.16], [-0.02, 0.52, -1.38]]}], "infrared_active_frequencies_cm-1": [82, 90, 115, 115, 145, 146, 155, 168, 175, 180, 194, 207, 234, 246, 257, 276, 325, 330, 358, 362, 371, 387, 417, 422, 446, 459, 577, 627, 668, 693, 780, 803], "permittivity_that_each_adds": [0.45, 0.11, 0.16, 0.06, 0.12, 0.0, 0.17, 0.07, 0.03, 0.11, 0.15, 0.06, 0.28, 0.21, 0.06, 0.06, 0.02, 0.0, 0.39, 0.06, 0.17, 0.02, 0.22, 0.02, 0.02, 0.06, 0.31, 0.08, 0.27, 0.07, 0.11, 0.0], "other_optical_frequencies_cm-1": [55, 72, 104, 110, 129, 129, 157, 160, 178, 179, 191, 196, 217, 228, 248, 249, 323, 330, 351, 362, 368, 389, 403, 406, 447, 457, 577, 648, 703, 722, 776, 792], "highest_polar_longitudinal_frequency_cm-1": 806}, "ground_state": {"method": "r²SCAN+U", "program": "dft", "energy_above_hull_meV_per_atom": 0, "magnetic_order": "antiferromagnetic"}, "notes_on_the_results": {"notes": ["Of the 3.91 that the ions add to the mean permittivity, 0.45 comes from the vibration at 82 cm⁻¹ (kinetic energy 41% Te, 38% O and 22% Ni) and 0.39 from that at 358 cm⁻¹ (82% O and 13% Ni). The polar vibrations' mean frequency, weighted by what each adds and taken over inverse squares, is 167 cm⁻¹.", "The lowest optical vibration's kinetic energy is 42% Te, 42% O and 12% Ni, and the highest one's 91% O.", "The structure's symmetry forbids piezoelectricity.", "For comparison, the crystal was relaxed again and calculated wholly in PBEsol, with a U of 6.2 eV on Ni. Its volume there is 1.6% smaller. Its gap on the k-mesh is then 3.10 eV. That gives a mean electronic permittivity of 4.45 and a static one of 9.10, with the lowest vibration at 53 cm⁻¹. That relaxation, and any run in PBEsol with phonons or Berry phases, count in this record's times, but not in its values."]}, "run_times": {"this_property": ["r²SCAN+U finite-difference Γ-point phonons with their ground state (66 atoms, 2×2×2 k-mesh, spin-polarised): 15 min on 16 vCPUs (AMD EPYC).", "r²SCAN+U single point with Berry-phase polarisation, 34 runs (66 atoms, 2×2×2 k-mesh, spin-polarised): 25 to 84 s each on 16 vCPUs (AMD EPYC), summing to 35 min.", "HSE06 single point (66 atoms, 4 k-points, spin-polarised): 65 s on 16 vCPUs (AMD EPYC).", "HSE06 DFPT permittivity and Born charges with their ground state (66 atoms, 4 k-points, further k-points of its own for the field's response, spin-polarised): 10 min on 32 vCPUs (AMD EPYC).", "PBEsol+U single point, 2 runs (66 atoms, spin-polarised): 13 s (2×2×2 k-mesh) and 15 s (50 k-points) on 16 vCPUs (AMD EPYC).", "PBEsol+U relaxation (66 atoms, 2×2×2 k-mesh, spin-polarised, 6 steps): 26 s on 16 vCPUs (AMD EPYC).", "PBEsol+U single point with band energies, 2 runs (66 atoms, 50 k-points, spin-polarised): 43 s (bands at 11 k-points) and 52 s (bands at 15 k-points) on 16 vCPUs (AMD EPYC).", "PBEsol+U DFPT Γ-point phonons, permittivity and Born charges with their ground state (66 atoms, 2×2×2 k-mesh, further k-points of its own for the field's response, spin-polarised): 12 min on 16 vCPUs (AMD EPYC).", "Together these used 23 vCPU-hours."]}}